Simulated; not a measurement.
{"reaction": "[Cr(H₂O)₆]³⁺ + C₃H₃N₂⁻ ⇌ [Cr(C₃H₄N₂)(OH)(H₂O)₄]²⁺ + H₂O", "what": "Binding of C₃H₃N₂⁻, to give Cr(III) with 1 × imidazole, at a net charge of +2", "ligand": {"name": "imidazole", "as_a_neutral_molecule": "C₃H₄N₂", "SMILES_without_its_movable_protons,_and_with_its_donors_numbered": "c1c[n-:1]c[n:2]1"}, "about": "An equilibrium in water at 25 °C and infinite dilution, of the sort that decides what wet etches, cleans and polishes dissolve and keep in solution. A complex here has one central atom, and is given in its lowest form found, with whatever number of bound waters that has. Ions and ligands are crossed to fill series, so many of these species would really precipitate, polymerise or react further, or form too slowly to be seen, and none of that is considered.", "series": ["Binding of C₃H₃N₂⁻, to give M(III) with 1 × imidazole, at a net charge of +2", "Binding of L, with a charge of −1, to give Cr(III) with 1 × L, at a net charge of +2", "Binding of C₃H₃N₂⁻, to give Cr(III) with n × imidazole, at a net charge of +3 − n"], "method": {"solvent": "There are two models of the water, both inside a continuum. The fuller one gives each solute 12 explicit outer waters, beyond any that are bound to its centre. The other has no outer waters. The continuum has no hydrogen bonds, and hydrates small or highly charged ions too weakly, so without outer waters a reaction that neutralises charge is often too favourable by many powers of ten.", "structures": "The learned potential OrbMol-v2, with a cheap continuum and corrections from DFT, searched the number of bound waters, the donors, the protons' places, the shape and the conformation. The lowest forms were then relaxed in B3LYP-D4 by PySCF, in C-PCM water with SMD's radii, with def2-SVP on H to F, def2-TZVP on heavier atoms (less the main groups' f functions), and diffuse functions on N, chalcogens and halogens. They were ranked by their free energy in ωB97M-V, the main method, less 8 kJ/mol for each bound water, which is our estimate of its gain from outer waters. The lowest was given outer waters, as were any close second and any likely form with one or two more bound waters, which may last only among outer ones. The lowest of those was then taken, by that method and the potential's vibrations, or by DFT's own where those were in doubt. It's used in every method. The model with no outer waters uses the form from which that cluster was begun, which needn't be its own lowest. Except under its clusters, a species is described below as it is with no outer waters.", "outer_waters": "The learned potential searched about 250 arrangements of the outer waters on that form, and B3LYP-D4 relaxed the whole of the likeliest cluster in which the solute keeps its protons and ligands. Its vibrations are from one-sided differences of DFT's forces, less the potential's estimate of their anharmonic error. A solute X has the chemical potential of X(H₂O)₁₂, less that of (H₂O)₁₂ at a twelfth of the liquid's concentration. One minimum so stands for the liquid's many arrangements. Bound waters may come off as it relaxes, which leaves more than 12 outer ones, and those further ones are subtracted at water's own chemical potential. The solute's conformation isn't searched again among the waters, so it may keep an inner hydrogen bond that they would really open. A free ligand, or an ion with only water's ligands, usually has the mean of two or three independent searches. Any CCSD(T) value with outer waters is ωB97M-V's, plus what CCSD(T) changes in the reaction without them, in which each proton is for this counted as H₃O⁺ less H₂O. There is none if a species has another form among the waters.", "free_energies": "All methods share the terms for nuclear motion: a rigid rotor with B3LYP-D4's unscaled harmonic vibrations, from differences of its forces, with Grimme's free-rotor entropy for modes under about 100 cm⁻¹. Small imaginary wavenumbers, which waters' nearly free turns often give, count as real. The terms include the spin's multiplicity and the symmetry number, which for a complex and its clusters is that of its donors on the nearest ideal polyhedron, halved if it's chiral and its ligand isn't. A linear complex has the whole molecule's, if that is larger. Other forms, conformers and orbital degeneracy aren't counted. Solutes are at 1 mol/L, and water is the pure liquid.", "energies": "Final energies are single points by PySCF, in the def2-TZVPD basis with density fitting, in SMD's continuum of water at 25 °C, with SMD18's radii for Br and I and at least 2 Å for each metal. Elements past Kr have def2's scalar-relativistic core potentials, and there is no other relativity, no spin–orbit coupling and no counterpoise correction. The second continuum is C-PCM, with 1.2 times the van der Waals radii (1.32 Å for H, and at least 2.4 Å for metals) and no surface tensions. The values in a vacuum are on the same structures. There most ions with two or more negative charges don't bind their last electrons, which only the basis holds in. Open shells are unrestricted. Several fillings of the centre's open shell were tried where its levels lie close.", "water": "With outer waters, a water molecule's chemical potential is the step from (H₂O)₁₂ to (H₂O)₁₃, by the means of about 16 searches of each. Without them, it's that of one molecule in the continuum, at 55.34 mol/L.", "properties": "Charges, spins and Wiberg's bond orders are of ωB97M-V's orbitals in SMD, in intrinsic atomic orbitals that are built on the free atoms' Hartree–Fock orbitals. The frontier levels are that calculation's too, where the lowest empty one is often a diffuse state, and the dipole is about the centre of mass.", "tests": "Of 464 species that were searched again with twice the starts, 13 came out over 14 kJ/mol lower with outer waters, which is 2.5 powers of ten in a constant, and 13 as much higher. The largest fall was 25 kJ/mol. Of 925 searches of outer waters on ions that had several, 1 ended over 25 kJ/mol above their middle one, or the lower of two. Such a stray is left out, but wouldn't be noticed in a complex with a ligand, which nearly always has only one. In 189 reactions with no outer waters, ωB97M-V/def2-QZVPPD was 2.9 kJ/mol from the main method on average (4.2% of their free energies' mean size). In 189 reactions with no outer waters, ωB97M-V by Psi4 was 0.9 kJ/mol from the main method on average (1.3% of their free energies' mean size).", "runs": "The runs below include those on rival forms, whose warnings needn't apply to the forms that are used."}, "results": [{"model": "with 12 outer waters", "equation": "[Cr(H₂O)₆]³⁺ + C₃H₃N₂⁻ ⇌ [Cr(C₃H₄N₂)(OH)(H₂O)₄]²⁺ + H₂O", "known_error": "Against 553 binding constants that were measured, or follow from measured constants, ωB97M-V's values with 12 outer waters were 2.5 powers of ten off on average (50% of their mean size), with a mean error of +1.8. The other methods' average misses were: PBE0-D3(BJ) 3.3, r²SCAN-D4 2.9, CCSD(T) 2.5 (on 131). Between like-charged cases that differ only in the ion or the ligand, the 2741 changes were off by 67% of their measured mean size, and 92% of the 1754 of a power of ten or more had the right sign. Within one oxidation state, the 2708 changes were off by 67% of their measured mean size, and 92% of the 1736 of a power of ten or more had the right sign. The check of ωB97M-V, whose marks were 2 powers of ten, 50% and 85%, was missed. For the 270 with a ligand that we class, like this one, as binding by one donor, the mean error was +0.3, with a standard deviation of 1.9. For the 51 with this case's charges, the mean error was +0.3, with a standard deviation of 2.1. For the 16 with this ion, the mean error was +0.8, with a standard deviation of 3.0. For the 24 with this ligand, the mean error was +1.0, with a standard deviation of 1.2.", "scatter": "Independent searches of one solute's outer waters scatter by about 6 kJ/mol, which here is a standard deviation of about 1.3 in the value.", "log₁₀ K of binding": {"ωB97M-V": 17.0, "PBE0-D3(BJ)": 16.1, "r²SCAN-D4": 16.0}, "agreement": "The 3 methods agree in sign, and span 1.0, or 6% of ωB97M-V's value. They share the structures and the model of the water, whose errors aren't in that spread."}, {"model": "with no outer waters", "equation": "[Cr(H₂O)₆]³⁺ + C₃H₃N₂⁻ ⇌ [Cr(C₃H₄N₂)(OH)(H₂O)₄]²⁺ + H₂O", "known_error": "Against 553 binding constants that were measured, or follow from measured constants, ωB97M-V's values with no outer waters were 9.3 powers of ten off on average (185% of their mean size), with a mean error of +9.3. The other methods' average misses were: PBE0-D3(BJ) 10.0, r²SCAN-D4 10.1, LC-ωPBE-D3(BJ) 10.4, CCSD(T) 9.1 (on 188). Between like-charged cases that differ only in the ion or the ligand, the 2741 changes were off by 121% of their measured mean size, and 93% of the 1754 of a power of ten or more had the right sign. Within one oxidation state, the 2708 changes were off by 120% of their measured mean size, and 93% of the 1736 of a power of ten or more had the right sign. The check of ωB97M-V, whose marks were 2 powers of ten, 50% and 85%, was missed. For the 270 with a ligand that we class, like this one, as binding by one donor, the mean error was +6.9, with a standard deviation of 5.1. For the 51 with this case's charges, the mean error was +10.5, with a standard deviation of 5.4. For the 16 with this ion, the mean error was +14.1, with a standard deviation of 9.2. For the 24 with this ligand, the mean error was +1.2, with a standard deviation of 1.1.", "log₁₀ K of binding": {"ωB97M-V": 27.8, "PBE0-D3(BJ)": 28.9, "r²SCAN-D4": 29.1, "LC-ωPBE-D3(BJ)": 30.3}, "agreement": "The 4 methods agree in sign, and span 2.5, or 9% of ωB97M-V's value. They share the structures and the model of the water, whose errors aren't in that spread.", "in_another_continuum": {"ωB97M-V in C-PCM": 37.6}}], "free_energy's_parts_kJ_per_mol": {"ωB97M-V energy in a vacuum": -1529.0, "ωB97M-V SMD solvation": 1358.5, "B3LYP-D4 nuclear motion, with spin and symmetry": 12.1, "total with no outer waters": -158.4, "ωB97M-V change to the model with outer waters": 61.6, "total with 12 outer waters": -96.8}, "species": [{"species": "[Cr(H₂O)₆]³⁺", "spin": "quartet", "spins_tried": ["quartet"], "ωB97M-V_⟨S²⟩": 3.763, "coordination_number": 6, "shape": "octahedral", "bonds_to_the_centre": [{"donor": "H₂O", "B3LYP-D4_lengths_Å": [1.988, 1.991, 1.991, 1.993, 1.995, 1.996], "ωB97M-V_bond_orders": [0.37, 0.37, 0.37, 0.37, 0.36, 0.36]}], "ωB97M-V_charges_e": {"Cr": 1.64, "H₂O, on average": 0.23}, "ωB97M-V_spin_on_the_centre": 2.94, "most_positive_proton": {"on": "O", "ωB97M-V_charge_e": 0.457, "B3LYP-D4_bond_length_Å": 0.974}, "ωB97M-V_levels_eV": {"highest filled": -12.449, "lowest empty": -0.584}, "ωB97M-V_dipole_D": 4.31, "ωB97M-V_SMD_solvation_energy_kJ_per_mol": -1988.0, "B3LYP-D4_zero_point_energy_kJ_per_mol": 400.4, "symmetry_number": 24, "searched": {"relaxations by the learned potential": 264, "constitutions ranked by DFT": 5, "forms that DFT began to relax": 3}, "its_clusters_with_outer_waters": [{"hydrogen_bonds_given_to_the_outer_waters": 12, "hydrogen_bonds_taken_from_them": 3, "ωB97M-V_charge_on_them_e": 1.01, "B3LYP-D4_bonds_to_the_centre_Å": {"H₂O": [1.98, 1.987, 1.99, 2.017, 2.017, 2.024]}, "ωB97M-V_chemical_potential_less_that_with_no_outer_waters_kJ_per_mol": -96.3}, {"hydrogen_bonds_given_to_the_outer_waters": 12, "hydrogen_bonds_taken_from_them": 2, "ωB97M-V_charge_on_them_e": 1.02, "B3LYP-D4_bonds_to_the_centre_Å": {"H₂O": [1.986, 1.995, 1.997, 2.0, 2.007, 2.009]}, "ωB97M-V_chemical_potential_less_that_with_no_outer_waters_kJ_per_mol": -104.4}, {"hydrogen_bonds_given_to_the_outer_waters": 12, "hydrogen_bonds_taken_from_them": 2, "ωB97M-V_charge_on_them_e": 1.03, "B3LYP-D4_bonds_to_the_centre_Å": {"H₂O": [1.986, 1.988, 1.999, 2.001, 2.006, 2.012]}, "ωB97M-V_chemical_potential_less_that_with_no_outer_waters_kJ_per_mol": -103.5}]}, {"species": "C₃H₃N₂⁻", "spin": "singlet", "ωB97M-V_most_negative_donor's_charge_e": -0.58, "ωB97M-V_levels_eV": {"highest filled": -7.769, "lowest empty": 1.489}, "ωB97M-V_dipole_D": 1.73, "ωB97M-V_SMD_solvation_energy_kJ_per_mol": -265.9, "B3LYP-D4_zero_point_energy_kJ_per_mol": 152.1, "symmetry_number": 2, "searched": {"relaxations by the learned potential": 132, "constitutions ranked by DFT": 1, "forms that DFT began to relax": 1}, "its_clusters_with_outer_waters": [{"hydrogen_bonds_given_to_the_outer_waters": 0, "hydrogen_bonds_taken_from_them": 4, "ωB97M-V_charge_on_them_e": -0.36, "ωB97M-V_chemical_potential_less_that_with_no_outer_waters_kJ_per_mol": 6.2}, {"hydrogen_bonds_given_to_the_outer_waters": 0, "hydrogen_bonds_taken_from_them": 4, "ωB97M-V_charge_on_them_e": -0.37, "ωB97M-V_chemical_potential_less_that_with_no_outer_waters_kJ_per_mol": -1.5}, {"hydrogen_bonds_given_to_the_outer_waters": 0, "hydrogen_bonds_taken_from_them": 4, "ωB97M-V_charge_on_them_e": -0.36, "ωB97M-V_chemical_potential_less_that_with_no_outer_waters_kJ_per_mol": -8.1}]}, {"species": "[Cr(C₃H₄N₂)(OH)(H₂O)₄]²⁺", "spin": "quartet", "spins_tried": ["quartet"], "ωB97M-V_⟨S²⟩": 3.768, "coordination_number": 6, "shape": "octahedral", "opposite_each_other": ["H₂O and H₂O", "H₂O and OH", "H₂O and ring N of C₃H₄N₂"], "bonds_to_the_centre": [{"donor": "ring N of C₃H₄N₂", "B3LYP-D4_lengths_Å": [2.023], "ωB97M-V_bond_orders": [0.43]}, {"donor": "OH", "B3LYP-D4_lengths_Å": [1.86], "ωB97M-V_bond_orders": [0.69]}, {"donor": "H₂O", "B3LYP-D4_lengths_Å": [2.029, 2.029, 2.063, 2.085], "ωB97M-V_bond_orders": [0.33, 0.33, 0.28, 0.25]}], "ωB97M-V_charges_e": {"Cr": 1.53, "C₃H₄N₂": 0.29, "H₂O, on average": 0.18, "OH": -0.55}, "ωB97M-V_spin_on_the_centre": 2.92, "the_ligands'_movable_protons_are_on": {"ring N": 1}, "most_positive_proton": {"on": "O", "ωB97M-V_charge_e": 0.447, "B3LYP-D4_bond_length_Å": 0.973}, "ωB97M-V_levels_eV": {"highest filled": -9.517, "lowest empty": 0.337}, "ωB97M-V_dipole_D": 6.33, "ωB97M-V_SMD_solvation_energy_kJ_per_mol": -864.6, "B3LYP-D4_zero_point_energy_kJ_per_mol": 494.2, "symmetry_number": 1, "searched": {"relaxations by the learned potential": 528, "constitutions ranked by DFT": 18, "forms that DFT began to relax": 8}, "B3LYP-D4_harmonic_wavenumbers_cm⁻¹": "45 80 99 137 143 155 158 165 174 179 187 188 199 216 229 236 245 292 358 374 404 423 441 474 502 524 600 619 653 663 675 688 700 728 762 804 866 894 932 970 1076 1103 1138 1206 1281 1371 1461 1543 1581 1582 1583 1584 1593 3278 3289 3297 3592 3722 3723 3727 3735 3781 3797 3798 3801 3810", "B3LYP-D4_atoms_Å": "Cr 0.000 0.000 0.000; C -0.036 -2.791 -3.149; C 0.543 -1.775 -2.435; N -0.303 -1.436 -1.392; C -1.369 -2.229 -1.474; N -1.234 -3.057 -2.523; H 0.292 -3.337 -4.030; H 1.491 -1.269 -2.596; H -2.227 -2.223 -0.805; O 0.501 1.406 1.424; O 0.714 1.312 -1.373; O -1.739 0.626 -0.208; O -0.553 -1.211 1.531; O 1.953 -0.702 0.201; H 0.051 1.334 2.283; H 2.102 -1.663 0.225; H -1.960 1.340 0.410; H -0.048 -2.034 1.655; H 0.075 1.615 -2.040; H 0.431 2.339 1.157; H 2.473 -0.327 0.932; H -1.914 -3.762 -2.805; H 1.523 1.063 -1.853; H -1.494 -1.453 1.563", "its_clusters_with_outer_waters": [{"hydrogen_bonds_given_to_the_outer_waters": 10, "hydrogen_bonds_taken_from_them": 3, "ωB97M-V_charge_on_them_e": 0.54, "B3LYP-D4_bonds_to_the_centre_Å": {"ring N of C₃H₄N₂": [2.039], "OH": [1.925], "H₂O": [2.014, 2.035, 2.043, 2.047]}, "ωB97M-V_chemical_potential_less_that_with_no_outer_waters_kJ_per_mol": -50.0}], "the_first_cluster's_B3LYP-D4_atoms_Å": "Cr 0.000 0.000 0.000; C -0.113 -3.302 -2.637; C 0.533 -2.474 -1.755; N -0.355 -1.499 -1.336; C -1.510 -1.736 -1.958; N -1.397 -2.815 -2.748; H 0.226 -4.175 -3.187; H 1.558 -2.511 -1.403; H -2.419 -1.153 -1.849; O 0.417 1.478 1.353; O 0.389 1.274 -1.538; O -1.879 0.414 0.027; O -0.262 -1.250 1.557; O 1.988 -0.470 -0.006; H -0.410 1.825 1.802; H 2.188 -1.275 0.537; H -2.093 1.008 0.769; H 0.461 -1.936 1.625; H -0.458 1.607 -1.945; H 0.896 2.247 0.955; H 2.664 0.226 0.220; H -2.156 -3.209 -3.336; H 0.916 2.062 -1.252; H -1.150 -1.691 1.542; O -1.862 2.005 2.542; H -2.126 2.917 2.740; H -1.633 1.590 3.415; O 1.951 -2.662 1.534; H 1.925 -3.590 1.198; H 2.300 -2.652 2.453; O -2.840 -1.880 1.113; H -3.439 -1.681 1.849; H -2.694 -1.012 0.652; O 2.629 -2.084 4.118; H 2.178 -2.581 4.819; H 3.558 -2.042 4.398; O 3.816 1.417 0.540; H 3.981 1.529 1.517; H 4.684 1.288 0.128; O 4.076 1.666 3.209; H 4.089 2.589 3.506; H 3.198 1.312 3.497; O 1.627 0.518 3.731; H 1.906 -0.423 3.782; H 1.282 0.668 2.826; O -0.933 0.809 4.798; H -1.310 -0.070 4.955; H -0.005 0.645 4.506; O 1.872 3.108 -0.228; H 2.049 4.057 -0.293; H 2.729 2.657 -0.021; O -3.448 -3.941 -4.337; H -4.252 -4.128 -3.828; H -3.749 -3.377 -5.067; O 1.714 -5.116 0.341; H 1.297 -5.810 0.875; H 1.077 -4.942 -0.372; O -2.140 1.745 -2.271; H -2.476 2.643 -2.124; H -2.238 1.276 -1.395"}], "run_times": ["a search by a learned potential (OrbMol-v2, with a cheap continuum), with single points by B3LYP-D4 in C-PCM water in PySCF, 4 runs (3 to 24 atoms): 18 to 520 s each on 8 vCPUs (AMD EPYC).", "relaxation of the likeliest forms by B3LYP-D4 in C-PCM water, in PySCF (19 atoms): 407 s on 8 vCPUs (AMD EPYC).", "a search by a learned potential (OrbMol-v2, with a cheap continuum), with single points and forces by B3LYP-D4 in C-PCM water in PySCF, 3 runs (19 to 24 atoms): 285 to 1,188 s each on 8 vCPUs (AMD EPYC).", "relaxation of the likeliest forms by B3LYP-D4 in C-PCM water, in PySCF, 2 runs (3 to 8 atoms): 17 to 31 s each on 4 vCPUs (AMD EPYC).", "vibrations by B3LYP-D4 in C-PCM water, in PySCF, 2 runs (3 to 8 atoms): 5 to 59 s each on 4 vCPUs (AMD EPYC).", "def2-TZVPD single points in PySCF, in four functionals in SMD water, and in ωB97M-V also in C-PCM and a vacuum, 8 runs (3 to 24 atoms): 11 to 1,357 s each on 4 vCPUs (AMD EPYC, Intel Xeon).", "vibrations by B3LYP-D4 in C-PCM water, in PySCF, 2 runs (19 to 24 atoms): 349 to 1,108 s each on 16 vCPUs (AMD EPYC, Intel Xeon).", "a search of outer waters by a learned potential (OrbMol-v2, with a cheap continuum), 7 runs (44 to 60 atoms): 441 to 1,189 s each on 32 vCPUs (AMD EPYC, Intel Xeon).", "relaxation with outer waters by B3LYP-D4 in C-PCM water, in PySCF, 6 runs (44 to 55 atoms): 346 to 1,339 s each on 16 vCPUs (AMD EPYC, Intel Xeon).", "vibrations with outer waters by B3LYP-D4 in C-PCM water, in PySCF, 16 runs (44 to 60 atoms): 1,259 to 3,181 s each on 32 vCPUs (AMD EPYC, Intel Xeon).", "def2-TZVPD single points in PySCF, in three functionals in SMD water, 6 runs (44 to 55 atoms): 520 to 2,023 s each on 16 vCPUs (AMD EPYC, Intel Xeon).", "relaxation of the likeliest forms by B3LYP-D4 in C-PCM water, in PySCF (24 atoms): 1,072 s on 16 vCPUs (AMD EPYC).", "relaxation with outer waters by B3LYP-D4 in C-PCM water, in PySCF (60 atoms): 2,664 s on 32 vCPUs (AMD EPYC).", "def2-TZVPD single points in PySCF, in three functionals in SMD water (60 atoms): 1,187 s on 32 vCPUs (AMD EPYC)."]}